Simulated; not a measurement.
{"material": "TiN(001) on TiSi₂(001) (C49 structure)", "family": "metal films on silicides and a germanide", "design": {"metal": "TiN(001)", "substrate": "C49-TiSi2(001)"}, "interface": "TiN(001) on TiSi₂(001) (C49 structure)", "metal_structure": "rock salt", "model": "A clean film on a clean face, at 0 K. It is strained to a common cell with at least six of its atoms to a layer, and never to a smaller one or a multiple of that, even where the two lattices match, so it usually meets the face at many different sites. The work of adhesion is the work to part them, or twice the metal's surface energy if that is less. The contact angle follows from it by the Young–Dupré equation.", "method": "r²SCAN+rVV10 with PAW at 450 eV, in the DFT code. The learned potential PET-MAD searched for the face's reconstruction and the film's placing, and DFT relaxed the lowest that it found, with the ceramic's lower half held and the film's outer layers rigid. There is no dipole correction. Each material's crystal and surface energy, and an insulator's band edges, were calculated once beforehand, and aren't among this design's timed runs.", "check_against_measurements": {"summary": "No measurement of wetting was found for these crystals, so the values are unchecked. On insulating oxides and halides, the same method's changes were 0.73 J/m² off, against 0.84 for predicting none.", "properties": {}}, "known_limit": "The work to part is the strained film's, while the metal's surface energy is the unstrained one. The contact angle, the cap on the work of adhesion and any interface energy therefore mix the two, and may be biased where the strain changes the film's area by over 5%, as it does in this cell. The size of that bias wasn't calculated.", "warnings": ["The film is perfectly ordered, and none of its elements is let gather at a face. Its contact angle is only formal."], "work_of_adhesion_J_per_m2": 1.67, "work_to_part_J_per_m2": 1.67, "work_to_part_before_sides_relax_J_per_m2": 2.62, "work_to_part_by_PET_MAD_J_per_m2": 1.2, "contact_angle_degrees": 94, "metal_surface_energy_J_per_m2": 1.78, "ceramic_surface_energy_mean_of_both_faces_J_per_m2": 1.88, "first_layer_above_highest_ceramic_atom_angstrom": 1.81, "first_layer_to_nearest_ceramic_atom": {"N–Ti": {"least_angstrom": 2.21, "mean_angstrom": 3.12}, "N–Si": {"least_angstrom": 1.87, "mean_angstrom": 2.66}, "Ti–Ti": {"least_angstrom": 2.68, "mean_angstrom": 3.1}, "Ti–Si": {"least_angstrom": 2.51, "mean_angstrom": 2.65}}, "in_the_top_angstrom_of_a_cell_of_the_bare_face": "2 Si and 1 Ti", "area_angstrom2": 94.9, "film_principal_strains": [0.0542, 0.0081], "angle_as_laid_between_film_shortest_in_plane_bond_and_face_shortest_repeat_degrees": 17.7, "k_mesh": [4, 2, 1], "crystals": ["TiSi₂ is indexed in Cmcm, with a = 3.521 Å, b = 13.469 Å, c = 3.562 Å, as DFT relaxed it. It started from the Materials Project's entry mp-1077503, which PET-MAD relaxed first."], "structure_relaxed_by_PET_MAD": {"cell_angstrom": [[-1.781, -6.814, 0.0], [13.031, -3.407, 0.0], [0.0, 0.0, 28.618]], "elements": ["Ti", "Ti", "Ti", "Ti", "Si", "Si", "Si", "Si", "Si", "Si", "Si", "Si", "Ti", "Ti", "Ti", "Ti", "Si", "Si", "Si", "Si", "Si", "Si", "Si", "Si", "Ti", "Ti", "Ti", "Ti", "Si", "Si", "Si", "Si", "Si", "Si", "Si", "Si", "Ti", "Ti", "Ti", "Ti", "Si", "Si", "Si", "Si", "Si", "Si", "Si", "Si", "Ti", "Ti", "Ti", "Ti", "Si", "Si", "Si", "Si", "Si", "Si", "Si", "Si", "Ti", "Ti", "Ti", "Ti", "Si", "Si", "Si", "Si", "Si", "Si", "Si", "Si", "Ti", "Ti", "Ti", "Ti", "Ti", "Ti", "Ti", "Ti", "Ti", "Ti", "N", "N", "N", "N", "N", "N", "N", "N", "N", "N", "Ti", "Ti", "Ti", "Ti", "Ti", "Ti", "Ti", "Ti", "Ti", "Ti", "N", "N", "N", "N", "N", "N", "N", "N", "N", "N", "Ti", "Ti", "Ti", "Ti", "Ti", "Ti", "Ti", "Ti", "Ti", "Ti", "N", "N", "N", "N", "N", "N", "N", "N", "N", "N", "Ti", "Ti", "Ti", "Ti", "Ti", "Ti", "Ti", "Ti", "Ti", "Ti", "N", "N", "N", "N", "N", "N", "N", "N", "N", "N"], "positions_angstrom": [[3.86, -6.47, 5.693], [4.751, -3.063, 5.693], [10.821, -6.47, 5.693], [11.712, -3.063, 5.693], [-0.735, -5.268, 5.5], [0.155, -1.861, 5.5], [6.226, -5.268, 5.5], [7.116, -1.861, 5.5], [2.367, -4.26, 5.622], [3.258, -0.853, 5.622], [9.328, -4.26, 5.622], [8.437, -7.667, 5.622], [0.416, -3.749, 7.372], [1.306, -0.342, 7.372], [7.377, -3.749, 7.372], [6.486, -7.156, 7.372], [4.877, -4.915, 7.392], [5.768, -1.508, 7.392], [11.838, -4.915, 7.392], [10.947, -8.322, 7.392], [1.913, -5.961, 7.321], [2.804, -2.554, 7.321], [8.874, -5.961, 7.321], [9.764, -2.554, 7.321], [3.837, -6.463, 9.174], [4.728, -3.056, 9.174], [10.798, -6.463, 9.174], [11.689, -3.056, 9.174], [-0.573, -5.31, 9.174], [0.318, -1.903, 9.174], [6.388, -5.31, 9.174], [7.279, -1.903, 9.174], [2.362, -4.257, 9.174], [3.253, -0.85, 9.174], [9.323, -4.257, 9.174], [8.432, -7.664, 9.174], [0.43, -3.793, 10.931], [1.33, -0.374, 10.953], [7.43, -3.702, 10.925], [6.528, -7.165, 10.946], [4.876, -4.891, 10.917], [5.766, -1.496, 10.939], [11.816, -4.885, 10.995], [10.922, -8.374, 10.988], [1.905, -5.969, 10.904], [2.806, -2.578, 10.9], [8.886, -5.946, 10.957], [9.804, -2.536, 10.976], [3.875, -6.416, 12.606], [4.729, -3.057, 12.63], [10.786, -6.513, 12.699], [11.665, -3.051, 12.951], [-0.644, -5.385, 12.797], [0.336, -2.031, 12.752], [6.489, -5.239, 12.674], [7.138, -1.754, 12.84], [2.345, -4.3, 12.709], [1.438, -7.726, 12.712], [9.267, -4.136, 12.768], [8.41, -7.647, 12.761], [0.546, -3.998, 14.599], [1.227, -0.573, 14.511], [7.165, -3.53, 14.569], [6.65, -6.906, 14.496], [4.929, -4.831, 14.39], [5.995, -0.489, 15.073], [11.858, -5.252, 14.539], [11.173, -8.49, 14.95], [1.971, -6.081, 14.316], [2.859, -2.627, 14.372], [8.923, -5.852, 14.366], [7.789, -9.319, 14.918], [9.807, -10.411, 16.628], [9.019, -7.281, 16.799], [6.781, -11.22, 16.831], [12.738, -9.556, 16.923], [10.259, -13.328, 16.867], [16.083, -12.216, 16.842], [15.601, -8.936, 16.863], [13.276, -12.706, 16.841], [19.1, -11.605, 16.838], [16.817, -15.209, 16.828], [7.956, -9.276, 16.821], [7.202, -6.283, 16.793], [17.996, -13.436, 16.745], [10.848, -8.428, 16.804], [8.508, -12.277, 16.88], [14.43, -10.863, 16.908], [13.832, -7.689, 16.785], [11.623, -11.426, 16.814], [17.301, -10.249, 16.871], [15.012, -13.997, 16.902], [8.503, -12.25, 18.934], [7.932, -9.229, 18.893], [7.281, -6.189, 18.905], [11.482, -11.523, 18.903], [10.846, -8.494, 18.909], [15.014, -13.979, 18.945], [14.428, -10.885, 18.934], [13.844, -7.758, 18.911], [17.976, -13.348, 18.883], [17.372, -10.249, 18.912], [9.71, -10.377, 18.855], [9.077, -7.332, 18.875], [6.72, -11.107, 18.901], [12.657, -9.649, 18.931], [10.288, -13.408, 18.917], [16.206, -12.117, 18.901], [15.604, -9.015, 18.915], [13.251, -12.744, 18.919], [19.148, -11.469, 18.904], [16.782, -15.196, 18.912], [9.687, -10.39, 21.006], [9.097, -7.323, 21.006], [6.725, -11.071, 21.006], [12.65, -9.708, 21.006], [10.278, -13.456, 21.006], [16.203, -12.093, 21.006], [15.612, -9.027, 21.006], [13.24, -12.774, 21.006], [19.165, -11.412, 21.006], [16.793, -15.159, 21.006], [7.911, -9.197, 21.006], [7.32, -6.131, 21.006], [17.979, -13.286, 21.006], [10.873, -8.516, 21.006], [8.501, -12.263, 21.006], [14.426, -10.901, 21.006], [13.836, -7.834, 21.006], [11.464, -11.582, 21.006], [17.389, -10.219, 21.006], [15.017, -13.967, 21.006], [8.501, -12.263, 23.118], [7.911, -9.197, 23.118], [7.32, -6.131, 23.118], [11.464, -11.582, 23.118], [10.873, -8.516, 23.118], [15.017, -13.967, 23.118], [14.426, -10.901, 23.118], [13.836, -7.834, 23.118], [17.979, -13.286, 23.118], [17.389, -10.219, 23.118], [9.687, -10.39, 23.118], [9.097, -7.323, 23.118], [6.725, -11.071, 23.118], [12.65, -9.708, 23.118], [10.278, -13.456, 23.118], [16.203, -12.093, 23.118], [15.612, -9.027, 23.118], [13.24, -12.774, 23.118], [19.165, -11.412, 23.118], [16.793, -15.159, 23.118]]}, "structure_relaxed_by_DFT": {"cell_angstrom": [[-1.781, -6.814, 0.0], [13.031, -3.407, 0.0], [0.0, 0.0, 28.618]], "elements": ["Ti", "Ti", "Ti", "Ti", "Si", "Si", "Si", "Si", "Si", "Si", "Si", "Si", "Ti", "Ti", "Ti", "Ti", "Si", "Si", "Si", "Si", "Si", "Si", "Si", "Si", "Ti", "Ti", "Ti", "Ti", "Si", "Si", "Si", "Si", "Si", "Si", "Si", "Si", "Ti", "Ti", "Ti", "Ti", "Si", "Si", "Si", "Si", "Si", "Si", "Si", "Si", "Ti", "Ti", "Ti", "Ti", "Si", "Si", "Si", "Si", "Si", "Si", "Si", "Si", "Ti", "Ti", "Ti", "Ti", "Si", "Si", "Si", "Si", "Si", "Si", "Si", "Si", "Ti", "Ti", "Ti", "Ti", "Ti", "Ti", "Ti", "Ti", "Ti", "Ti", "N", "N", "N", "N", "N", "N", "N", "N", "N", "N", "Ti", "Ti", "Ti", "Ti", "Ti", "Ti", "Ti", "Ti", "Ti", "Ti", "N", "N", "N", "N", "N", "N", "N", "N", "N", "N", "Ti", "Ti", "Ti", "Ti", "Ti", "Ti", "Ti", "Ti", "Ti", "Ti", "N", "N", "N", "N", "N", "N", "N", "N", "N", "N", "Ti", "Ti", "Ti", "Ti", "Ti", "Ti", "Ti", "Ti", "Ti", "Ti", "N", "N", "N", "N", "N", "N", "N", "N", "N", "N"], "positions_angstrom": [[3.86, -6.47, 5.693], [4.751, -3.063, 5.693], [10.821, -6.47, 5.693], [11.712, -3.063, 5.693], [-0.735, -5.268, 5.5], [0.155, -1.861, 5.5], [6.226, -5.268, 5.5], [7.116, -1.861, 5.5], [2.367, -4.26, 5.622], [3.258, -0.853, 5.622], [9.328, -4.26, 5.622], [8.437, -7.667, 5.622], [0.416, -3.749, 7.372], [1.306, -0.342, 7.372], [7.377, -3.749, 7.372], [6.486, -7.156, 7.372], [4.877, -4.915, 7.392], [5.768, -1.508, 7.392], [11.838, -4.915, 7.392], [10.947, -8.322, 7.392], [1.913, -5.961, 7.321], [2.804, -2.554, 7.321], [8.874, -5.961, 7.321], [9.764, -2.554, 7.321], [3.837, -6.463, 9.174], [4.728, -3.056, 9.174], [10.798, -6.463, 9.174], [11.689, -3.056, 9.174], [-0.573, -5.31, 9.174], [0.318, -1.903, 9.174], [6.388, -5.31, 9.174], [7.279, -1.903, 9.174], [2.362, -4.257, 9.174], [3.253, -0.85, 9.174], [9.323, -4.257, 9.174], [8.432, -7.664, 9.174], [0.415, -3.79, 10.945], [1.316, -0.376, 10.97], [7.417, -3.705, 10.937], [6.52, -7.146, 10.967], [4.884, -4.892, 10.925], [5.789, -1.496, 10.945], [11.818, -4.91, 11.005], [10.929, -8.368, 10.999], [1.911, -5.977, 10.913], [2.807, -2.578, 10.915], [8.894, -5.949, 10.978], [9.801, -2.521, 10.986], [3.895, -6.43, 12.632], [4.736, -3.045, 12.652], [10.786, -6.522, 12.756], [11.68, -3.054, 12.952], [-0.602, -5.388, 12.791], [0.319, -2.026, 12.769], [6.449, -5.217, 12.705], [7.136, -1.764, 12.863], [2.368, -4.305, 12.717], [1.452, -7.726, 12.741], [9.278, -4.122, 12.775], [8.426, -7.647, 12.838], [0.559, -3.997, 14.603], [1.234, -0.566, 14.517], [7.214, -3.548, 14.572], [6.638, -6.88, 14.53], [4.88, -4.815, 14.425], [5.974, -0.633, 15.005], [11.863, -5.205, 14.554], [11.171, -8.516, 14.936], [2.003, -6.087, 14.346], [2.896, -2.622, 14.408], [8.934, -5.793, 14.426], [7.849, -9.268, 14.901], [9.745, -10.497, 16.619], [9.086, -7.207, 16.773], [6.804, -11.198, 16.822], [12.787, -9.554, 16.88], [10.288, -13.346, 16.825], [16.044, -12.209, 16.801], [15.657, -8.891, 16.836], [13.261, -12.731, 16.835], [19.126, -11.639, 16.799], [16.857, -15.172, 16.821], [7.97, -9.258, 16.812], [7.207, -6.284, 16.788], [18.021, -13.431, 16.721], [10.867, -8.44, 16.776], [8.53, -12.275, 16.883], [14.458, -10.851, 16.904], [13.855, -7.712, 16.77], [11.658, -11.413, 16.795], [17.323, -10.251, 16.821], [15.019, -13.997, 16.919], [8.533, -12.234, 18.901], [7.97, -9.208, 18.871], [7.283, -6.227, 18.863], [11.517, -11.479, 18.87], [10.85, -8.511, 18.875], [15.041, -13.981, 18.924], [14.45, -10.876, 18.901], [13.842, -7.773, 18.868], [18.01, -13.337, 18.839], [17.379, -10.267, 18.848], [9.724, -10.384, 18.828], [9.102, -7.317, 18.847], [6.734, -11.104, 18.874], [12.675, -9.662, 18.903], [10.313, -13.409, 18.874], [16.217, -12.115, 18.857], [15.628, -9.01, 18.882], [13.256, -12.746, 18.9], [19.16, -11.461, 18.868], [16.804, -15.192, 18.898], [9.701, -10.387, 20.976], [9.11, -7.321, 20.976], [6.738, -11.069, 20.976], [12.663, -9.706, 20.976], [10.292, -13.454, 20.976], [16.216, -12.091, 20.976], [15.626, -9.024, 20.976], [13.254, -12.772, 20.976], [19.179, -11.409, 20.976], [16.807, -15.157, 20.976], [7.924, -9.195, 20.976], [7.334, -6.129, 20.976], [17.993, -13.283, 20.976], [10.887, -8.514, 20.976], [8.515, -12.261, 20.976], [14.44, -10.898, 20.976], [13.849, -7.832, 20.976], [11.478, -11.58, 20.976], [17.402, -10.217, 20.976], [15.03, -13.965, 20.976], [8.515, -12.261, 23.088], [7.924, -9.195, 23.088], [7.334, -6.129, 23.088], [11.478, -11.58, 23.088], [10.887, -8.514, 23.088], [15.03, -13.964, 23.088], [14.44, -10.898, 23.088], [13.849, -7.832, 23.088], [17.993, -13.283, 23.088], [17.402, -10.217, 23.088], [9.701, -10.387, 23.088], [9.11, -7.321, 23.088], [6.738, -11.069, 23.088], [12.663, -9.706, 23.088], [10.292, -13.454, 23.088], [16.216, -12.091, 23.088], [15.626, -9.024, 23.088], [13.254, -12.772, 23.088], [19.179, -11.409, 23.088], [16.807, -15.157, 23.088]]}, "notes_on_the_results": {"warnings": ["The ceramic's highest atom, from which the height is taken, is one Si that stands 0.38 Å higher than the top of the bare face. It needn't have risen alone."]}, "run_times": ["search of a film's placings with PET-MAD (152 atoms): 89 s on 16 vCPUs (Intel Xeon).", "r²SCAN+rVV10 relaxation of a slab, 5 runs (72 to 152 atoms): 58 to 480 s each on 16 vCPUs (AMD EPYC, Intel Xeon)."]}